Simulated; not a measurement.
{"formula": "Cu6MgOF11", "space_group": "P1", "property": "band gap", "method": {"name": "HSE06, without phonons or spin–orbit coupling", "program": "dft", "known_error": "In our tests on nine magnetic oxides of copper, HSE06's gap was always wider than the measured one, by 1.4 eV on average."}, "notes": ["The least direct gap is taken within one spin.", "HSE06's band edges were sought on its k-mesh, at points where the ground state's bands lie at or near their edges, and where its own levels pointed to a narrower gap. So a place that symmetry doesn't fix is usually taken from those bands, and is only rough.", "Coordinates of k are in the reciprocal axes of the conventional cell.", "The remaining notes are on the crystal's structure and ground state.", "r²SCAN binds monovalent Cu in oxides too weakly against divalent Cu and the metal, by about 0.1 eV for each Cu atom in our test against measurement. So it makes Cu₂O unstable against CuO and Cu, though the real one is stable.", "Without a U, r²SCAN can turn an insulating oxide or halide with moments into a metal.", "r²SCAN can give a metal moments that are too large, or that the real one lacks, and can choose the wrong order."], "caution": "The crystal's structure or ground state is in some doubt; see the notes after the results.", "values": {"band_gap_eV": 0.06, "gap_type": "indirect, but nearly direct", "valence_top_at": "zone-boundary point k = (0.5, 0.5, −0.5)", "conduction_bottom_at": "near k = (0.04, −0.41, 0.27)", "least_direct_gap_eV": 0.07, "least_direct_gap_at": "near k = (0.02, −0.42, 0.29)", "sizes_of_the_largest_moments_within_atomic_spheres_μB": {"Cu": 0.73, "O": 0.27}}, "structure": {"cell": {"a": 5.503, "b": 5.801, "c": 7.263, "alpha": 93.15, "beta": 91.7, "gamma": 90.9}, "sites": [["Cu", "1a", 0, 0, 0], ["Cu", "1a", 0.0073, 0.6486, 0.6943], ["Cu", "1a", 0.4892, 0.8983, 0.3224], ["Cu", "1a", 0.504, 0.4881, 0.0067], ["Cu", "1a", 0.5544, -0.0257, 0.8135], ["Cu", "1a", 0.9709, 0.3408, 0.3333], ["Mg", "1a", 0.4969, 0.4798, 0.5195], ["O", "1a", 0.8719, 0.9236, 0.7672], ["F", "1a", 0.1285, 0.0628, 0.2476], ["F", "1a", 0.1652, 0.3814, 0.5668], ["F", "1a", 0.2275, 0.6519, 0.9128], ["F", "1a", 0.3874, 0.5714, 0.2608], ["F", "1a", 0.2963, 0.1464, 0.9132], ["F", "1a", 0.3994, 0.8109, 0.5776], ["F", "1a", 0.6123, 0.1877, 0.4221], ["F", "1a", 0.6646, 0.8938, 0.0915], ["F", "1a", 0.6365, 0.4447, 0.7629], ["F", "1a", 0.802, 0.3618, 0.1003], ["F", "1a", 0.8161, 0.6158, 0.4494]], "relaxed_in": "r²SCAN", "starting_structure": "a calculated one from the Materials Project"}, "ground_state": {"method": "r²SCAN", "program": "dft", "energy_above_hull_meV_per_atom": 93, "band_gap_eV": 0.0, "magnetic_order": "ferromagnetic", "kind_of_order_is_decided_in_this_method": false}, "notes_on_the_results": {"notes": ["Both edges belong to the minority spin.", "The remaining notes are on the crystal's structure and ground state.", "The crystal's relaxation moved far from the starting structure.", "Another structure of this formula, one from the Materials Project in space group P1 too but with its atoms arranged differently, lies 22 meV per atom below the crystal.", "The magnetic order is undecided, since the lowest states are too close to rank with confidence.", "The ground state's Fermi level lies about 0.1 eV above a gap of about 0.8 eV, with 1 electron between them for every 19 atoms."]}, "run_times": {"this_property": ["HSE06 single point with band energies, 5 runs (19 atoms, 64 k-points, spin-polarised): from 2.7 min (bands at 15 k-points) to 4.0 min (bands at 5 k-points) on 16 vCPUs (AMD EPYC), summing to 17 min.", "PBEsol+U single point, 2 runs (19 atoms, 12 k-points, spin-polarised): 15 to 16 s each on 4 vCPUs (AMD EPYC).", "PBEsol+U search for the lowest filling of the orbitals (19 atoms, 12 k-points, spin-polarised, light settings): 3.5 min on 4 vCPUs (AMD EPYC).", "Together these used 4.8 vCPU-hours."]}}